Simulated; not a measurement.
{"formula": "CsZnF4", "space_group": "C2/c", "property": "relaxed structure and formation energy", "method": {"name": "r²SCAN", "program": "dft", "known_error": "On oxides and halides in our tests, it missed measured formation enthalpies by 0.07 eV per atom and volumes by 1% on average. Its competing phases and elements may have used any of our builds. Put on one zero, their energies agreed within 0.13 meV per atom in nine of ten, but about one magnetic run in fifty ended in another state."}, "notes": ["The hull is built from a list of measured and predicted phases of these elements, in the same method. Most of those were relaxed by a learned potential and then loosely by DFT, which in a few left the potential's cell as it was.", "A label such as F1 counts that element's sites, in the structure's order.", "The formation energy is relative to bcc Cs, hcp Zn and F₂ molecules.", "Our list of phases has no other structure of this formula, so none was compared.", "Its gap is called direct or indirect in the zone of the magnetic cell, which is twice as large as the crystal's primitive cell and folds its bands.", "r²SCAN can choose the wrong magnetic order, or give one to a crystal that really has none."], "caution": "Some of these results are doubtful; see the notes after them.", "structure": {"cell": {"a": 13.642, "b": 5.638, "c": 5.552, "beta": 113.27}, "sites": [["Cs", "4e", 0, 0.238, 0.25], ["Zn", "4c", 0.25, 0.25, 0], ["F", "8f", 0.1039, 0.2769, 0.8488], ["F", "8f", 0.2368, 0.0449, 0.2546]], "relaxed_in": "r²SCAN", "before_relaxation": {"source": "a calculated one from the Alexandria database", "space_group": "C2/c", "cell": {"a": 13.842, "b": 5.749, "c": 5.683, "beta": 113.27}, "sites": [["Cs", "4e", 0, 0.2328, 0.25], ["Zn", "4c", 0.25, 0.25, 0], ["F", "8f", 0.1033, 0.293, 0.8456], ["F", "8f", 0.228, 0.0279, 0.2319]]}}, "values": {"formation_energy_eV_per_atom": -2.363, "energy_above_hull_meV_per_atom": 17, "cohesive_energy_eV_per_atom": 3.31, "band_gap_eV": 0.7, "gap_is_direct": true, "least_direct_gap_eV": 0.7, "density_g_per_cm3": 4.64, "volume_Å3_per_atom": 16.34, "magnetic_order": "antiferromagnetic", "kind_of_order_is_decided_in_this_method": true, "net_moment_μB_per_formula_unit": 0.0, "dimensions_of_bonding": 3, "is_polar": false, "nearest_neighbours_Å": {"Zn–F": 1.84, "Cs–F": 3.03}, "neighbours": {"Cs": "10 F at 3.03 to 3.40 Å [4 more F at 3.70 to 3.76 Å]", "Zn": "6 F (2 at 1.84, 2 at 1.89 and 2 at 2.11 Å) [ZnF₆ octahedron, uneven bonds]", "F1": "1 Zn at 1.84 Å and 4 Cs at 3.03 to 3.18 Å", "F2": "2 Zn at 1.89 and 2.11 Å (163° apart) and 1 Cs at 3.40 Å"}, "shortest_distances_of_other_pairs_Å": {"Cs–Cs": 3.86, "Zn–Zn": 3.96}, "lowest_mixture_of_other_formulas": [{"formula": "CsZn2F6", "space_group": "Fd-3m", "share_of_atoms": 0.6, "formation_energy_eV_per_atom": -2.483, "structure_is_by_analogy": true}, {"formula": "Cs2ZnF5", "space_group": "P4/mmm", "share_of_atoms": 0.267, "formation_energy_eV_per_atom": -2.551, "structure_is_from": "Alexandria"}, {"formula": "CsF3", "space_group": "R-3m", "share_of_atoms": 0.133, "formation_energy_eV_per_atom": -1.58, "structure_is_from": "our own calculations"}], "energy_above_that_mixture_meV_per_atom": 17}, "notes_on_the_results": {"notes": ["DFT reaches this structure both by itself and after a learned potential has taken the relaxation's first steps. No distortion of lower symmetry was looked for, except any that an order of spins or orbitals brings, so the crystal may be unstable against one.", "Through its 6 F, Zn shares corners with 4 Zn (Zn–F–Zn 163°). That count leaves out Cs.", "Where a spin is spread over several atoms, as here, the gap in r²SCAN was typically about half of HSE06's in our tests."]}, "run_times": {"relaxation_and_ground_state": ["The learned potential PET-MAD, first guess at the structure, which DFT may not use (12 atoms): 15 s on 4 vCPUs (AMD EPYC).", "r²SCAN single point, 8 runs (12 atoms): from 7 s (60 k-points, light settings) to 12 s (60 k-points, spin-polarised, light settings) on 4 vCPUs (AMD EPYC), summing to 82 s.", "r²SCAN single point, 11 runs (spin-polarised): from 6 s (24 atoms, 32 k-points, light settings) to 13 s (24 atoms, 36 k-points, light settings) on 16 vCPUs, summing to 1.7 min.", "r²SCAN relaxation, 2 runs (12 atoms, spin-polarised): 11 s (48 k-points, 6 steps) and 17 s (120 k-points, 9 steps) on 16 vCPUs (AMD EPYC).", "r²SCAN single point with band energies, 2 runs (24 atoms, 100 k-points, spin-polarised): 50 s (bands at 126 k-points) and 50 s (bands at 67 k-points) on 16 vCPUs.", "Together these used 67 vCPU-minutes."]}}